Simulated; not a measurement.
{"material": "amorphous In₈₂Zn₁₈ oxide", "family": "amorphous oxide semiconductors", "design": {"base": "In", "second": "Zn", "second_percent": 18, "third": null, "third_percent": 0, "fourth": null, "fourth_percent": 0}, "nominal_atomic_percent": {"In": 34.02, "O": 58.51, "Zn": 7.47}, "method": "One cell of this glass, which learned potentials quenched from the melt and DFT then relaxed. One cell's values scatter about the glass's. Springs kept the hot anions from pairing. So fast a quench leaves more disorder than a real glass has, and the composition may really crystallise or unmix. VASP then calculated the cells in r²SCAN+rVV10 at one k-point, without spin. A cell counts as relaxed if no force is over 0.15 eV/Å. A learned potential proposes how the ions follow a strain or a field, and directions in which it slides are pinned. That can leave one cell's modulus a fifth too high. The moduli are Voigt's averages, an upper bound. Neighbours are counted within 1.32 times the cation's usual distance to its three nearest anions, and their means are over the cations. The mean bond length averages each kind of bond's median. The formation energy is from the elements' crystals and molecules, whose runs had their own cutoff and k-meshes, with no correction. The electrons' responses are plain r²SCAN's. ε∞ is from our DFT code, by perturbation theory on a 3×3×3 mesh, with the cells as VASP had relaxed them. The ions' part of κ is VASP's, with Born charges from a finite field at one k-point. The spectrum is VASP's, of independent electrons on a 3×3×3 mesh, with the empty bands raised by HSE06's shift. Tauc's line is fitted where α is 30,000 to 200,000 per cm, and no gap is given where it ends well below the cells' lowest transitions. The index is at 633 nm, from our DFT code's ε∞, with that spectrum's dispersion.", "check_against_measurements": {"summary": "Against measurements on dense films and bulk glasses of oxides and oxynitrides, this method's mean error, and its root-mean-square error in a change, were: density 1% low and 5% (45 cases); Young's modulus 18% low and 21% (29 cases); index 1% high and 3% (34 cases); dielectric constant κ 3% low and 37% (76 cases); Tauc gap 13% low and 23% (31 cases, and 1 with no value). Over amorphous materials of all sorts, they were 1% high and 2% for 50 bond lengths, and 1% high and 13% for 53 coordination numbers. No formation energy or thermal conductivity was compared. Those cases had ε∞ from VASP's finite field at one k-point, so the index and κ with our DFT code's ε∞ haven't been compared with measurements.", "properties": {"density": {"bar": "met", "least_change_taken_as_resolved": "12%"}, "Young's modulus": {"bar": "missed, with an error in a change of 21% (23% among films), against a bar of 11% and 64% for predicting no change", "least_change_taken_as_resolved": "26%"}, "refractive index": {"bar": "missed, with an error in a change of 4.1% among films, against a bar of 3.5% and 19% for predicting no change", "least_change_taken_as_resolved": "7%"}, "dielectric constant κ": {"bar": "missed, with an error in a change of 37% (45% among films), against a bar of 15% and 90% for predicting no change", "least_change_taken_as_resolved": "57%"}, "mean bond length": {"bar": "missed, with an error in a change of 2.7% among films, against a bar of 2% and 22% for predicting no change", "least_change_taken_as_resolved": "4%"}, "mean coordination number": {"bar": "missed, with an error in a change of 13% (15% among films), against a bar of 10% and 69% for predicting no change", "least_change_taken_as_resolved": "17%"}}}, "atoms_in_the_cell": {"In": 34, "O": 59, "Zn": 8}, "density_g_per_cm3": 6.646, "youngs_modulus_gpa": 105.553, "mean_coordination": 5.333, "mean_bond_length_angstrom": 2.141, "formation_energy_ev_per_atom": -1.709, "static_dielectric_constant": 17.327, "refractive_index": 2.229, "bulk_modulus_gpa": 91.733, "shear_modulus_gpa": 40.342, "electronic_dielectric_constant": 4.584, "hse06_gap_between_levels_at_gamma_ev": 1.652, "failures": [], "structure_from_the_learned_potential": {"cubic_cell_side_angstrom": 11.071, "positions_angstrom": {"In": [[6.237, 8.499, 0.707], [1.147, 4.65, 2.13], [6.867, 2.278, 7.309], [10.844, 2.612, 0.091], [7.693, 0.655, 1.388], [0.607, 9.507, 7.986], [3.774, 3.928, 7.745], [9.187, 7.589, 5.924], [4.399, 10.422, 2.243], [8.863, 9.335, 3.456], [4.05, 1.869, 5.058], [8.651, 7.697, 9.182], [9.178, 6.301, 1.914], [5.628, 2.393, 10.461], [9.219, 0.731, 9.175], [0.865, 2.478, 8.105], [3.632, 0.041, 7.552], [8.82, 4.455, 9.582], [9.932, 0.373, 5.923], [9.676, 9.631, 0.323], [6.592, 5.892, 7.155], [5.89, 5.453, 10.773], [3.271, 8.43, 9.956], [0.844, 5.762, 7.606], [1.695, 0.984, 3.005], [3.037, 0.542, 10.728], [6.197, 10.479, 9.156], [4.427, 3.546, 2.331], [1.236, 8.719, 1.985], [0.439, 6.595, 10.664], [6.99, 1.371, 4.344], [1.393, 3.876, 5.069], [6.376, 6.764, 3.591], [9.178, 4.235, 5.172]], "O": [[2.882, 2.087, 6.912], [4.932, 8.368, 2.398], [7.238, 3.131, 9.176], [2.357, 10.213, 9.274], [2.099, 10.121, 6.634], [0.087, 6.806, 6.07], [6.127, 3.82, 0.972], [8.343, 2.153, 2.681], [5.664, 4.017, 6.91], [8.355, 2.384, 5.761], [2.675, 2.791, 3.755], [6.137, 0.293, 2.739], [0.719, 4.559, 0.044], [1.652, 2.021, 10.129], [9.642, 0.74, 0.178], [1.481, 7.529, 8.902], [7.256, 5.943, 9.275], [8.559, 11.057, 4.461], [5.519, 2.859, 3.947], [10.63, 9.851, 2.177], [5.604, 1.003, 6.106], [1.917, 5.529, 3.864], [4.729, 7.128, 10.82], [10.161, 6.026, 8.975], [4.62, 9.919, 11.014], [5.039, 9.511, 7.664], [4.621, 1.029, 9.105], [10.904, 0.674, 7.755], [5.34, 6.836, 5.693], [7.314, 8.359, 4.638], [9.742, 7.482, 3.8], [3.356, 0.048, 4.061], [10.05, 2.765, 9.245], [2.207, 7.639, 0.539], [4.468, 4.093, 9.764], [6.963, 0.793, 10.597], [4.161, 1.789, 0.948], [7.697, 0.382, 7.883], [0.218, 1.176, 4.487], [2.773, 5.079, 6.296], [7.335, 9.028, 10.104], [9.629, 7.532, 0.085], [10.685, 4.047, 3.777], [3.114, 4.735, 1.211], [8.502, 5.591, 6.463], [1.895, 4.3, 8.684], [4.666, 5.671, 3.135], [0.617, 2.432, 1.927], [10.243, 9.403, 6.367], [7.957, 9.624, 1.59], [2.016, 8.268, 3.8], [7.077, 6.672, 1.415], [9.104, 4.377, 0.647], [0.033, 3.799, 6.615], [9.996, 9.592, 9.322], [2.329, 10.637, 1.544], [7.619, 7.908, 7.361], [0.212, 6.564, 1.869], [8.002, 5.183, 3.485]], "Zn": [[3.721, 5.93, 4.841], [10.168, 2.18, 3.251], [3.767, 6.713, 1.632], [0.607, 6.945, 4.232], [2.379, 9.629, 4.93], [6.114, 8.682, 6.248], [2.569, 3.91, 10.55], [7.74, 3.891, 2.033]]}}, "structure_relaxed_by_dft": {"cubic_cell_side_angstrom": 11.03, "positions_angstrom": {"In": [[6.222, 8.463, 0.707], [1.157, 4.621, 2.127], [6.816, 2.251, 7.303], [10.761, 2.629, 0.106], [7.678, 0.643, 1.385], [0.615, 9.473, 7.935], [3.75, 3.922, 7.72], [9.136, 7.561, 5.906], [4.385, 10.408, 2.212], [8.832, 9.302, 3.457], [4.033, 1.854, 5.03], [8.63, 7.678, 9.149], [9.164, 6.261, 1.91], [5.597, 2.386, 10.438], [9.179, 0.704, 9.146], [0.849, 2.472, 8.088], [3.618, 0.052, 7.502], [8.789, 4.449, 9.515], [9.908, 0.39, 5.903], [9.677, 9.589, 0.342], [6.54, 5.868, 7.144], [5.872, 5.432, 10.742], [3.297, 8.403, 9.848], [0.868, 5.753, 7.552], [1.676, 0.959, 2.988], [3.005, 0.542, 10.679], [6.154, 10.435, 9.147], [4.402, 3.55, 2.342], [1.256, 8.671, 1.965], [0.464, 6.573, 10.604], [6.972, 1.368, 4.336], [1.392, 3.823, 5.063], [6.359, 6.733, 3.596], [9.152, 4.228, 5.176]], "O": [[2.845, 2.101, 6.862], [4.9, 8.349, 2.376], [7.193, 3.137, 9.146], [2.337, 10.186, 9.22], [2.094, 10.092, 6.575], [0.058, 6.758, 6.018], [6.091, 3.798, 0.98], [8.31, 2.146, 2.681], [5.632, 3.988, 6.868], [8.324, 2.369, 5.77], [2.674, 2.776, 3.716], [6.13, 0.28, 2.737], [0.701, 4.549, 0.05], [1.624, 2.018, 10.105], [9.619, 0.73, 0.194], [1.503, 7.507, 8.814], [7.23, 5.934, 9.246], [8.552, 0.007, 4.431], [5.514, 2.849, 3.944], [10.621, 9.823, 2.21], [5.555, 0.957, 6.103], [1.92, 5.479, 3.864], [4.725, 7.114, 10.747], [10.135, 6.018, 8.924], [4.621, 9.9, 10.936], [4.969, 9.433, 7.692], [4.597, 1.061, 9.051], [10.871, 0.657, 7.738], [5.3, 6.819, 5.687], [7.272, 8.347, 4.634], [9.68, 7.437, 3.773], [3.348, 0.04, 4.035], [9.992, 2.744, 9.201], [2.211, 7.628, 0.479], [4.452, 4.088, 9.727], [6.947, 0.802, 10.555], [4.136, 1.765, 0.968], [7.655, 0.353, 7.853], [0.243, 1.226, 4.501], [2.745, 5.091, 6.297], [7.325, 9.002, 10.074], [9.612, 7.493, 0.099], [10.644, 4.057, 3.759], [3.107, 4.734, 1.197], [8.45, 5.563, 6.474], [1.875, 4.288, 8.664], [4.658, 5.65, 3.124], [0.609, 2.418, 1.926], [10.204, 9.372, 6.322], [7.946, 9.574, 1.585], [2.071, 8.173, 3.76], [7.058, 6.636, 1.414], [9.066, 4.345, 0.639], [0.014, 3.782, 6.594], [9.982, 9.541, 9.294], [2.312, 10.586, 1.521], [7.581, 7.892, 7.342], [0.248, 6.552, 1.883], [7.973, 5.162, 3.495]], "Zn": [[3.67, 5.961, 4.815], [10.124, 2.193, 3.25], [3.749, 6.702, 1.623], [0.588, 6.895, 4.181], [2.407, 9.54, 4.893], [6.07, 8.659, 6.252], [2.555, 3.892, 10.514], [7.692, 3.873, 2.045]]}}, "run_times": ["r²SCAN response to a field in our DFT code, 4 runs (99 to 101 atoms): 32 to 37 s each on one H100."]}